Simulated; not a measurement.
{"formula": "La2RhIr", "space_group": "P2_1/m", "property": "Mössbauer parameters", "of": {"nucleus": "193Ir"}, "method": {"name": "r²SCAN", "program": "dft", "known_error": "These runs use's own PAW data, which differ from the ground state's."}, "notes": ["Spin–orbit coupling is left out, which can move the gradients at and beside Ir. In our tests it moved some heavy elements' by next to nothing, and Bi's in Bi₂Se₃ by over half."], "values": {"sites": {"Ir": {"isomer_shift_mm_per_s": 2.41, "quadrupole_splitting_mm_per_s": 3.06, "Vzz_1e21_V_per_m2": 18.8, "asymmetry": 0.58, "Vzz_axis": "along c"}}}, "structure": {"cell": {"a": 6.025, "b": 4.179, "c": 8.011, "beta": 109.69}, "sites": [["La", "2e", 0.2206, 0.25, 0.4265], ["La", "2e", 0.2204, 0.25, 0.934], ["Rh", "2e", 0.6794, 0.25, 0.2937], ["Ir", "2e", 0.6661, 0.25, 0.7913]], "relaxed_in": "r²SCAN", "starting_structure": "a calculated one from the Alexandria database"}, "ground_state": {"method": "r²SCAN", "program": "dft", "energy_above_hull_meV_per_atom": 41, "magnetic_order": "none"}, "notes_on_the_results": {"notes": ["The parameters are for atoms at rest. Velocities are for the γ ray of 73 keV. The splitting has the sign of eQVzz, for the ground level's tabulated quadrupole moment Q of +751 mb (Stone, IAEA, INDC(NDS)-0833, 2021).", "By Löwdin's projections in the DFT code, Ir's d orbitals hold 8.16 electrons, and dxy + dx²−y² − (dxz + dyz)/2 − dz² is −0.05, with z along the axis of Vzz. These counts move charge from anions to cations, so they compare only between sites with like neighbours, and to about 0.03 electron. A positive imbalance makes Vzz more positive, but uneven p orbitals, which aren't counted, often outweigh it.", "The isomer shift is against Ir metal, from the density at the nucleus by a straight line that is fitted to the measured shifts of 7 sites. So few sites make the known error itself unsure, and five of them are complex ions, which we calculated in salts of our own choice."]}, "run_times": {"this_property": ["r²SCAN single point with electric field gradients (8 atoms, 2,100 k-points): 1.7 min on 16 vCPUs (Intel Xeon).", "r²SCAN single point with electric field gradients on a coarser k-mesh as a check (8 atoms, 972 k-points): 88 s on 4 vCPUs (Intel Xeon).", "r²SCAN single point (8 atoms, 480 k-points): 15 s on 16 vCPUs (AMD EPYC).", "Together these used 37 vCPU-minutes."]}}